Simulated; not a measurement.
{"formula": "Sr3RhO6", "space_group": "C2/m", "property": "band gap", "method": {"name": "HSE06, without phonons or spin–orbit coupling", "program": "dft", "known_error": "In our one test on a magnet of a 4d or 5d metal HSE06's gap was about 2 eV wider than the measured one, and in 44 magnetic insulators of 3d metals it missed by 0.7 eV on average."}, "notes": ["Whether the gap is direct is judged in the zone of the magnetic cell, which is twice as large as the crystal's primitive cell and folds its bands.", "The remaining notes are on the crystal's structure and ground state.", "r²SCAN can choose the wrong magnetic order, or give one to a crystal that really has none."], "caution": "Some of these results are doubtful; see the notes after them.", "structure": {"cell": {"a": 9.997, "b": 5.842, "c": 5.994, "beta": 123.18}, "sites": [["Sr", "2a", 0, 0, 0], ["Sr", "4i", 0.2421, 0, 0.7216], ["Rh", "2d", 0, 0.5, 0.5], ["O", "4i", 0.2867, 0, 0.1835], ["O", "8j", 0.0617, 0.2689, 0.344]], "relaxed_in": "r²SCAN", "starting_structure": "a calculated one from the Alexandria database"}, "values": {"band_gap_eV": 1.3, "gap_type": "indirect", "least_direct_gap_eV": 1.61}, "ground_state": {"method": "r²SCAN", "program": "dft", "energy_above_hull_meV_per_atom": 36, "band_gap_eV": 0.49, "magnetic_order": "antiferromagnetic"}, "notes_on_the_results": {"notes": ["HSE06 can hold up moments and open a false gap in a compound of a 4d or 5d metal that is really a metal, as many ruthenates and molybdates are.", "The remaining notes are on the crystal's structure and ground state.", "The ground state leaves out spin–orbit coupling, which is strong on Rh, and can change or remove the moments, and with them the order and any gap."]}, "run_times": {"this_property": ["HSE06 single point with band energies (20 atoms, 24 k-points, bands at 6 k-points, spin-polarised): 36 s on 16 vCPUs (AMD EPYC)."]}}